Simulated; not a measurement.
{"formula": "Y3Co6Ge5", "space_group": "Pmmn", "property": "Bader charges", "method": {"name": "r²SCAN, with Bader's analysis of the density", "program": "our DFT code", "known_error": "In our tests on over 100 crystals, our DFT code's and VASP's mean charges of an element differed by 0.01 e in the median, and by about 0.3 e at most, in perchlorates, where our DFT code's match a calculation with all the electrons."}, "notes": ["Sites are numbered by element in the order of the structure's list, and are given only where an element's atoms differ by 0.05 e or more.", "A Bader charge is not an oxidation state: in a salt it's usually smaller, and in an alloy it also counts how the atoms share the space.", "Our own script averages the atoms' charges, and gives any maximum of the density on a bond between two like atoms of a non-metal or metalloid to those atoms.", "Electrons between the atoms, as in an electride, count as an atom's unless the density has a maximum there.", "The remaining notes are on the crystal's structure and ground state.", "r²SCAN puts the magnetic metals Cr, Fe and Co too low in energy beside many of their compounds, so one that has been made can seem unstable, most of all where that element is among its competing phases.", "r²SCAN can give a metal moments that are too large, or that the real one lacks, and can choose the wrong order."], "values": {"mean_charges_e": {"Y": 1.71, "Co": -0.3, "Ge": -0.66}, "charges_of_unlike_sites_e": {"Ge1": -0.76, "Ge2": -0.6, "Ge3": -0.67}, "mean_basin_volumes_Å3": {"Y": 14.7, "Co": 14.1, "Ge": 19.0}}, "structure": {"origin_choice": 2, "cell": {"a": 3.998, "b": 11.962, "c": 9.374}, "sites": [["Y", "2a", 0.25, 0.25, 0.2425], ["Y", "4e", 0.25, 0.5821, 0.2491], ["Co", "2b", 0.25, 0.75, 0.5211], ["Co", "2b", 0.25, 0.75, 0.9932], ["Co", "4e", 0.25, 0.0819, 0.0055], ["Co", "4e", 0.25, 0.5626, 0.5895], ["Ge", "2a", 0.25, 0.25, 0.8723], ["Ge", "4e", 0.25, 0.1296, 0.5192], ["Ge", "4e", 0.25, 0.5798, 0.8553]], "relaxed_in": "r²SCAN", "starting_structure": "a calculated one from the Alexandria database"}, "ground_state": {"method": "r²SCAN", "program": "our DFT code", "energy_above_hull_meV_per_atom": 58, "magnetic_order": "antiferromagnetic"}, "run_times": {"this_property": ["Our DFT code, r²SCAN single point with Bader charges (56 atoms, 108 k-points, spin-polarised): 8.3 min on 16 vCPUs (Intel Xeon)."]}}